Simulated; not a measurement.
{"formula": "Nb2CoZn3", "space_group": "P6_3/mmc", "property": "plasma frequency and Fermi velocity", "method": {"name": "r²SCAN", "program": "The DFT code and BoltzTraP2 26.3.1", "known_error": "In our tests on 28 metals, its plasma frequencies missed the measured ones by 13% in the median and were mostly too high, most of all in the magnets Fe and FeSn, at 1.7 and 2.6 times the measured."}, "notes": ["BoltzTraP2 interpolated the bands from 430 irreducible k-points. The sums over the Fermi surface are at 300 K, without spin–orbit coupling. The plasma frequency is Drude's, unscreened. All electrons are taken to have one mean free path λ, which isn't calculated. Correlations that make electrons heavier are left out.", "These are the figures of the magnetic order that is given, and can change much with that order.", "The remaining notes are on the crystal's structure and ground state.", "r²SCAN puts the magnetic metals Cr, Fe and Co too low in energy beside many of their compounds, so one that has been made can seem unstable, most of all where that element is among its competing phases.", "r²SCAN can give a metal moments that are too large, or that the real one lacks, and can choose the wrong order."], "structure": {"cell": {"a": 4.928, "c": 8.17}, "sites": [["Nb", "4f", "1/3", "2/3", 0.0615], ["Co", "2a", 0, 0, 0], ["Zn", "6h", 0.831, 0.662, 0.25]], "relaxed_in": "r²SCAN", "starting_structure": "a calculated one from the Alexandria database"}, "values": {"plasma_frequency_eV": 2.91, "rms_fermi_velocity_1e5_m_per_s": 2.7, "resistivity_times_mean_free_path_1e-16_ohm_m2": 17.3, "lowest_plasma_frequency_eV": 2.86, "highest_plasma_frequency_eV": 3.01, "resistivity_times_mean_free_path_along_best_axis_1e-16_ohm_m2": 17.1, "resistivity_times_mean_free_path_along_worst_axis_1e-16_ohm_m2": 17.6}, "ground_state": {"method": "r²SCAN", "program": "dft", "energy_above_hull_meV_per_atom": 58, "magnetic_order": "antiferromagnetic"}, "notes_on_the_results": {"notes": ["The plasma frequency is 2.86 eV in the ab plane and 3.01 along c, with a root mean square of 2.91. On their own k-mesh, these sums have 0.64 states per eV and atom at the Fermi level.", "The resistivity times λ is 17.1 × 10⁻¹⁶ Ω m² in the ab plane and 17.6 along c, with a harmonic mean of 17.3."]}, "run_times": {"this_property": ["r²SCAN single point with band energies, 5 runs (12 atoms, 600 k-points, spin-polarised): from 13 s (bands at 72 k-points) to 80 s (bands at 430 k-points) on 16 vCPUs, summing to 3.2 min.", "BoltzTraP2, band interpolation and Boltzmann transport, 3 runs (12 atoms, 16 bands): from 5 s (72 irreducible k-points) to 7 s (430 irreducible k-points) on 4 vCPUs (AMD EPYC), summing to 18 s.", "Together these used 52 vCPU-minutes."]}}